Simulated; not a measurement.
{"formula": "Y5Ga2", "space_group": "C2/c", "property": "magnetic moments under pressure", "method": {"name": "r²SCAN, from cells of slightly less and more volume with the shape and atoms relaxed, at 0 K", "program": "dft", "known_error": "In our tests of r²SCAN on three strongly magnetic metals, the net moment's fall with pressure was within 12% of the measured one in two of them, but three times too small in YFe₂, and in 29 crystals whose d ln m/d ln V was 1 or more, another meta-GGA found no magnetic order in half, and typically differed by a factor of two in the rest."}, "notes": ["The remaining notes are on the crystal's structure and ground state.", "r²SCAN can give a metal moments that are too large, or that the real one lacks, and can choose the wrong order."], "structure": {"cell": {"a": 16.196, "b": 6.315, "c": 7.867, "beta": 96.9}, "sites": [["Y", "4e", 0, 0.1067, 0.25], ["Y", "8f", 0.0926, 0.3773, 0.92], ["Y", "8f", 0.2218, 0.0687, 0.3255], ["Ga", "8f", 0.1058, 0.1926, 0.5792]], "relaxed_in": "r²SCAN", "starting_structure": "a calculated one from the Alexandria database"}, "values": {"log_moment_slope_with_log_volume": -0.02, "hydrostatic_bulk_modulus_GPa": 52.7}, "ground_state": {"method": "r²SCAN", "program": "dft", "energy_above_hull_meV_per_atom": 24, "magnetic_order": "ferromagnetic"}, "notes_on_the_results": {"notes": ["With 2% less and more volume (steps of 0.02 in ln V), and the shape and atoms relaxed, in the same magnetic order, the pressure changes by +1.09 and −1.02 GPa, which is a bulk modulus of 52.7 GPa. Each 1% of volume changes a by 0.38%, b by 0.42% and c by 0.20%, and the angles too.", "The integral of the spin density's size, which is 0.48 μB per atom, changes by +0.03% when squeezed and by −0.07% when stretched, so d ln m/d ln V is −0.02. The net moment changes by +0.003 and −0.004 μB per formula unit."]}, "run_times": {"this_property": ["r²SCAN relaxation in a fixed cell, 7 runs (14 atoms, 240 k-points, spin-polarised): from 77 s (1 step) to 4.2 min (5 steps) on 16 vCPUs (Intel Xeon), summing to 18 min."]}}